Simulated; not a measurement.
{"what": "The least recoil energy that knocks HfCl₃(OH₂) off a surface, as in sputtering and in the ion step of plasma atomic layer etching", "surface": "a rearranged form of bare monoclinic HfO₂(001), then modified (added HCl: 12 in the cell, or 11.4 per nm²)", "kick": "It's given to the group HfCl₃(OH₂), led by its Hf, along the outward normal. All its atoms get the same velocity, whereas a real collision usually hits one. Of a recoil of the Hf alone, only 59% would be the motion of the group as a whole, so its threshold could be quite different.", "series": "Other records change the material, its ending, the modifier, its coverage, the kicked atoms or the angle.", "method": "Born–Oppenheimer molecular dynamics in plane-wave PAW DFT, with r²SCAN in VASP, a cutoff of 400 eV and no dipole correction. It has Γ alone, Gaussian smearing of 0.08 eV, whose free energy it follows, and the PAW files Cl, H, Hf_pv and O.", "search": "The kicked atoms are given one common velocity, and the rest start still, at 0 K. Velocity Verlet moves them on VASP's forces, with no thermostat and a time step that keeps each move under about 0.1 Å. As bonds stretch, the electrons are solved again from spin-polarised starts, and a lower state is taken. A trial near the threshold then goes back to about where that state became the lower. The energy that it still gains is added to the outward motion of the kicked atoms and their ligands. A trial ends once the leading atom has turned back, or has come clear, with whatever it carries, by 2.5 Å more than the covalent radii's sum and at least 4 Å, or by 0.8 Å less once it's over the whole slab and pulled by under 0.2 eV/Å. One that does neither in 1.6 ps or 700 steps, or that nears the slab's next image, counts as not leaving. One that is clear counts as leaving if it has energy to spare. That is its kinetic energy along the normal, less the binding that remains and the numerical drift of the total energy, of which a hot molecule, or one with atoms that weren't kicked, is charged only its rise's share. The binding comes from the slab and the fragment calculated apart, each neutral and as it stands. Kicks are tried until one that takes it off and one that doesn't lie within 6%. That assumes that a stronger kick never does less, which can fail where the atom runs into others or can take them with it. Where that seemed likely, a weaker kick was tried too.", "limits": "This is one site and one direction, and counts only the first flight. What leaves is taken to be neutral, and the electrons stay in their lowest state that was found. Their total spin is free to change, which a real flight may be too quick for, and would then cost more. There are no vibrations, which would spread the threshold, and no spin–orbit coupling, which would lower it for a heavy open-shell atom. It isn't the ion energy at which sputtering begins, since an ion passes on only part of its energy, and that has to be turned outwards.", "check_against_measurements": "Three thresholds in r²SCAN were checked against electron-beam damage. A threshold's largest part is the energy to free an atom, which was checked by 24 elements' cohesive energies, without zero-point or spin–orbit terms. In r²SCAN those are a mean of 0.36 eV (6%) off, and the differences between elements 0.51 eV (25%), of which 94% have the right sign. The three thresholds meet the marks that were set beforehand, and those differences miss theirs, of 20%. Neither check has a surface of this sort, so it's unchecked.", "slab": "Hf₃₂Cl₁₂H₁₂O₆₄, over 106 Å². The slab was cut from the bulk crystal, with 4 trilayers, of which the lowest is held. Its back is bare and relaxed. All that, and any count in its name, describes the surface as it was first made. A further search with nothing added, on learned potentials and then in DFT, found a rearranged form, which is the start here. Its energy against the first, in eV a cell, is -0.35 in r²SCAN+rVV10, -0.07 in RPBE and -0.15 in rev-vdW-DF2. Back bonds broken: 2 Hf–O. New ones: 2 Hf–O. A real surface needn't have this form. The modified layer is the lowest, in r²SCAN+rVV10 in our DFT code, of those that learned potentials proposed after 13,961 trial structures. A plasma leaves a layer that is less ordered, and often thicker. Its lattice is r²SCAN+rVV10's, from our DFT code. Its free atoms were relaxed in r²SCAN in VASP, to a largest force of 0.04 eV/Å.", "threshold_in_r²SCAN": {"eV": 2.4, "between_eV": [2.314, 2.441], "found": "where the spare energy vanishes, by interpolation", "the_Hf_leaves_just_above_it_as": "HfCl₄(OH₂)"}, "the_kicked_atoms": {"about": "In r²SCAN, before the kick. Bonds are judged by distance, up to 1.25 times the covalent radii's sum, but none is counted between a compound's cations, and only one for an H on a non-metal. Bader's charges scatter by about 0.1 e between like atoms.", "kicked_mass_Da": 302.9, "depth_of_the_Hf_under_the_highest_atom_Å": 1.98, "bonds_to_the_rest_Å": {"Hf–Cl": [2.6, 2.62]}, "bonds_within_the_group_Å": {"Hf–O": [2.2], "Hf–Cl": [2.32, 2.32, 2.39], "O–H": [0.98, 0.98]}, "Bader_charges_e": {"the_kicked_Hf": 2.43, "the_whole_group": 0.66, "mean_of_the_atoms_that_hold_it": {"Cl": -0.7}}, "the_slab's_gap_on_these_k_points_eV": 4.28}, "frozen_removal_energy": {"about": "The energy to take the kicked atoms far away with every atom frozen, theirs and the slab's, as single points on the r²SCAN structure. The slab and the free atoms are each neutral, and each the lowest that a few starting spins led to. The other methods start from r²SCAN's electronic states, and only rVV10 has long-range dispersion. Nothing relaxes, so it's more than a desorption energy.", "eV": {"r²SCAN": 6.64, "r²SCAN+rVV10": 7.17, "PBEsol": 6.46, "RPBE": 5.23, "HSE06": 6.48}, "the_methods": "agree that it costs energy", "spread_eV": 1.94, "spread_%_of_r²SCAN's": 29.2, "moments_in_r²SCAN_μB": {"free HfCl₃(OH₂)": 1, "the slab that is left": 0.95}}, "trials_in_r²SCAN": [{"kick_eV": 1.967, "outcome": "HfCl₄(OH₂) hadn't come clear when the time ran out, though any bonds to the slab were stretched far or broken", "after_fs": 1051, "steps_calculated": 701, "highest_rise_of_the_group's_centre_Å": 2.81, "drift_of_the_total_energy_%_of_the_kick": 8.1}, {"kick_eV": 2.314, "outcome": "HfCl₄(OH₂) comes clear, but would fall back", "after_fs": 1012, "steps_calculated": 675, "highest_rise_of_the_group's_centre_Å": 4.52, "kinetic_energy_along_the_normal_eV": 0.08, "binding_that_remains_eV": 0.18, "spare_eV": -0.12, "drift_of_the_total_energy_%_of_the_kick": 10.8}, {"kick_eV": 2.441, "outcome": "HfCl₄(OH₂) leaves", "after_fs": 849, "steps_calculated": 566, "highest_rise_of_the_group's_centre_Å": 4.63, "kinetic_energy_along_the_normal_eV": 0.2, "binding_that_remains_eV": 0.13, "spare_eV": 0.05, "drift_of_the_total_energy_%_of_the_kick": 7.0}, {"kick_eV": 3.454, "outcome": "HfCl₄(OH₂) leaves", "after_fs": 499, "steps_calculated": 333, "highest_rise_of_the_group's_centre_Å": 4.65, "kinetic_energy_along_the_normal_eV": 1.07, "binding_that_remains_eV": 0.11, "spare_eV": 0.95, "drift_of_the_total_energy_%_of_the_kick": 2.5}, {"kick_eV": 5.757, "outcome": "HfCl₄(OH₂) leaves", "after_fs": 307, "steps_calculated": 205, "highest_rise_of_the_group's_centre_Å": 4.41, "kinetic_energy_along_the_normal_eV": 3.0, "binding_that_remains_eV": 0.15, "spare_eV": 2.83, "drift_of_the_total_energy_%_of_the_kick": 1.8}, {"kick_eV": 9.595, "outcome": "HfCl₃(OH) leaves", "after_fs": 283, "steps_calculated": 189, "highest_rise_of_the_group's_centre_Å": 5.85, "kinetic_energy_along_the_normal_eV": 6.01, "binding_that_remains_eV": 0.09, "spare_eV": 5.76, "drift_of_the_total_energy_%_of_the_kick": 1.7}], "the_slowest_flight_that_left": {"about": "In r²SCAN, after the kick of 2.441 eV. The rise, the kinetic energy and the pull are along the normal, for the centre of mass of the kicked atoms with any ligands that hung on them, less any that have broken away. Their moment is that within the PAW spheres, which hold only part of it.", "columns": ["fs", "rise_Å", "kinetic_energy_eV", "the_cell's_potential_energy_eV", "pull_back_eV_per_Å", "moment_μB"], "rows": [[43.3, 0.51, 1.82, 0.5, 1.69, 0.0], [95.8, 1.0, 1.0, 1.07, 1.49, 0.0], [169.3, 1.5, 0.64, 1.17, -0.13, 0.0], [250.3, 2.01, 0.53, 1.46, 0.16, 0.0], [337.3, 2.5, 0.45, 1.56, 0.25, 0.0], [433.3, 3.01, 0.4, 1.63, 0.53, 0.0], [541.3, 3.5, 0.31, 1.69, 0.67, 0.0], [665.8, 4.0, 0.21, 1.8, -0.07, 0.0], [806.8, 4.5, 0.2, 1.85, 0.73, 0.0]], "hardest_pull_eV_per_Å": 1.73, "at_a_rise_of_Å": 0.73, "as_HfCl₄(OH₂)_comes_clear": {"angle_from_the_normal_deg": 9, "kinetic_energy_of_its_sideways_motion_eV": 0.0, "kinetic_energy_of_its_rotation_and_vibration_eV": 0.26, "kinetic_energy_of_the_slab_eV": 0.29, "largest_move_of_an_atom_of_the_slab_Å": 1.03}}, "tests_of_the_method": {"The frozen removal energy in r²SCAN on a shifted 2×2 mesh": {"eV": 6.64, "difference_eV": 0.0, "difference_%": 0.1}}, "structure": {"about": "In Å, with atoms counted from 0.", "cell": [[10.179, 0.0, 0.0], [0.0, 10.368, 0.0], [0.0, 0.0, 28.8]], "symbols": ["O", "O", "O", "O", "O", "O", "O", "O", "Hf", "Hf", "Hf", "Hf", "Hf", "Hf", "Hf", "Hf", "O", "O", "O", "O", "O", "O", "O", "O", "O", "O", "O", "O", "Hf", "Hf", "Hf", "Hf", "O", "O", "O", "O", "O", "O", "O", "O", "Hf", "Hf", "Hf", "Hf", "O", "O", "O", "O", "O", "O", "O", "O", "Hf", "Hf", "Hf", "Hf", "O", "O", "O", "O", "H", "H", "O", "O", "O", "O", "Hf", "Hf", "Hf", "Hf", "O", "O", "O", "O", "O", "O", "O", "O", "Hf", "Hf", "Hf", "Hf", "O", "O", "O", "O", "O", "O", "O", "O", "Hf", "Hf", "Hf", "Hf", "O", "O", "O", "O", "H", "H", "H", "H", "H", "Cl", "H", "Cl", "Cl", "Cl", "Cl", "H", "H", "Cl", "Cl", "Cl", "Cl", "H", "Cl", "Cl", "H", "Cl"], "positions": [[4.043, 3.686, 2.0], [4.043, 8.87, 2.0], [9.132, 3.686, 2.0], [9.132, 8.87, 2.0], [1.29, 1.035, 2.263], [1.29, 6.219, 2.263], [6.38, 1.035, 2.263], [6.38, 6.219, 2.263], [2.806, 4.949, 2.895], [2.806, 10.134, 2.895], [7.896, 4.949, 2.895], [7.896, 10.134, 2.895], [0.106, 2.399, 3.099], [0.106, 7.583, 3.099], [5.196, 2.399, 3.099], [5.196, 7.583, 3.099], [1.55, 3.67, 3.667], [1.55, 8.854, 3.667], [6.64, 3.67, 3.667], [6.64, 8.854, 3.667], [3.633, 1.3, 3.998], [3.633, 6.484, 3.998], [8.723, 1.3, 3.998], [8.723, 6.484, 3.998], [3.932, 3.974, 4.564], [3.917, 9.156, 4.588], [0.855, 1.617, 5.012], [0.865, 6.802, 4.998], [2.487, 2.804, 5.443], [2.467, 8.0, 5.468], [4.75, 0.22, 5.823], [4.758, 5.404, 5.817], [1.262, 4.197, 6.247], [1.247, 9.384, 6.277], [3.18, 1.278, 6.715], [3.169, 6.475, 6.755], [3.594, 3.816, 7.112], [3.581, 9.003, 7.186], [0.393, 0.932, 7.714], [0.423, 6.136, 7.665], [2.078, 4.961, 8.037], [2.045, 10.143, 8.092], [4.316, 2.365, 8.452], [4.321, 7.528, 8.486], [0.866, 3.578, 8.868], [0.848, 8.674, 8.899], [2.695, 1.355, 9.295], [2.71, 6.439, 9.44], [3.326, 3.92, 9.702], [3.141, 9.029, 9.786], [5.157, 1.769, 10.306], [5.09, 6.745, 10.314], [1.746, 2.675, 10.516], [1.574, 7.874, 10.7], [8.818, 2.867, 14.901], [3.799, 5.394, 11.089], [1.778, 4.549, 11.484], [0.716, 9.587, 11.454], [10.923, 3.436, 14.582], [2.91, 7.089, 12.037], [4.986, 0.984, 10.862], [3.781, 9.421, 10.433], [9.012, 9.169, 4.566], [9.021, 14.343, 4.539], [5.955, 6.79, 4.991], [5.952, 11.972, 4.999], [7.564, 7.995, 5.437], [7.568, 13.185, 5.435], [9.844, 5.394, 5.796], [9.833, 10.598, 5.829], [6.318, 9.341, 6.286], [6.355, 14.572, 6.252], [8.28, 6.479, 6.72], [8.252, 11.672, 6.737], [8.678, 9.005, 7.098], [8.724, 14.209, 7.054], [5.512, 6.151, 7.662], [5.528, 11.322, 7.67], [7.161, 10.143, 8.053], [7.2, 15.333, 8.063], [9.342, 7.534, 8.413], [9.373, 12.815, 8.455], [5.89, 8.792, 8.969], [5.931, 13.941, 8.837], [7.718, 6.604, 9.316], [7.891, 11.64, 9.385], [8.319, 9.163, 9.633], [8.276, 14.262, 9.544], [10.112, 6.789, 10.295], [10.177, 12.083, 10.414], [6.795, 7.901, 10.627], [6.866, 13.27, 10.586], [12.8, 7.1, 14.072], [8.954, 10.562, 11.03], [8.147, 8.878, 11.982], [5.595, 14.647, 11.479], [14.848, 7.652, 14.57], [7.374, 11.622, 11.791], [9.696, 6.046, 10.755], [6.068, 15.175, 12.167], [15.002, 8.611, 14.585], [11.605, 2.878, 14.15], [1.246, 4.756, 12.268], [10.493, 6.951, 13.285], [1.09, 9.976, 12.269], [15.341, 9.481, 11.916], [2.616, 1.744, 12.597], [6.844, 6.562, 12.834], [9.608, 0.754, 13.618], [15.613, 7.231, 14.096], [8.148, 8.67, 12.924], [6.556, 2.141, 14.657], [9.308, 1.751, 16.876], [8.636, 3.843, 12.48], [12.133, 6.006, 16.087], [11.347, 4.153, 15.106], [12.532, 9.369, 14.639], [8.482, 4.985, 15.786], [7.154, 11.635, 12.746], [14.019, 4.91, 13.676]], "held_atoms": [0, 1, 2, 3, 4, 5, 6, 7, 8, 9, 10, 11, 12, 13, 14, 15, 16, 17, 18, 19, 20, 21, 22, 23], "kicked_atoms": [54, 58, 101, 115, 111, 112, 117], "direction_of_the_kick": [0, 0, 1], "moves_of_over_0.2_Å_by_the_end_of_the_trial_at_2.441_eV": {"Hf 54": [0.13, -0.64, 4.7], "O 58": [-0.13, -0.27, 3.93], "O 59": [-0.29, -0.08, 0.07], "Hf 92": [-0.27, -0.13, 0.23], "Hf 93": [0.04, -0.21, -0.22], "O 94": [0.07, -0.15, -0.12], "O 95": [-0.19, -0.08, 0.01], "O 96": [-0.35, 0.18, -0.22], "O 97": [0.23, -0.17, 0.0], "H 99": [-0.21, -0.24, 0.11], "H 100": [-0.39, 0.08, -0.7], "H 101": [-0.53, 0.01, 3.48], "Cl 103": [-0.13, -0.83, 0.6], "H 104": [0.09, 0.22, -0.18], "Cl 106": [-0.52, -0.17, 0.12], "Cl 107": [-0.23, 0.1, 0.05], "Cl 108": [-1.71, 1.27, 3.94], "H 109": [-0.33, 0.07, -0.03], "H 110": [0.07, -0.2, -0.13], "Cl 111": [0.62, -0.75, 6.21], "Cl 112": [1.18, -1.25, 2.92], "Cl 113": [-0.65, -0.23, 0.33], "Cl 114": [0.47, 0.35, 0.47], "H 115": [-0.53, -0.02, 3.44], "Cl 116": [-0.62, -0.16, -0.03], "Cl 117": [0.47, -0.67, 4.81], "H 118": [0.51, 0.07, -0.02], "Cl 119": [-0.18, -0.08, 0.06]}}, "run_times": ["r²SCAN relaxation in VASP (120 atoms): 830 s on 32 vCPUs (AMD EPYC).", "single point in VASP (r²SCAN), 9 runs (112 to 120 atoms): 100 to 1,258 s each on 32 vCPUs (AMD EPYC, Intel Xeon).", "single points of a free atom or molecule in VASP, in several spin states (r²SCAN), 6 runs (6 to 8 atoms): 180 to 425 s each on 16 vCPUs (AMD EPYC, Intel Xeon).", "a leg of a r²SCAN trajectory in VASP, 22 runs (120 atoms): 171 to 4,782 s each on 32 vCPUs (AMD EPYC, Intel Xeon).", "single points in VASP (r²SCAN, r²SCAN+rVV10, PBEsol, RPBE), 2 runs (113 to 120 atoms): 140 to 561 s each on 32 vCPUs (AMD EPYC).", "single points of a free atom or molecule in VASP, in several spin states (r²SCAN, r²SCAN+rVV10, PBEsol, RPBE) (7 atoms): 335 s on 16 vCPUs (AMD EPYC).", "r²SCAN single point in VASP, with Bader's charges by critic2 (120 atoms): 115 s on 32 vCPUs (AMD EPYC).", "single points in VASP (r²SCAN, HSE06), 2 runs (113 to 120 atoms): 1,383 to 1,587 s each on 32 vCPUs (AMD EPYC).", "single points of a free atom or molecule in VASP, in several spin states (r²SCAN, HSE06) (7 atoms): 326 s on 16 vCPUs (AMD EPYC)."]}